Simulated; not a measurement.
{"step": "N2H4* → NH2NH* + H*", "covered_by": "(MeCp)*, 3 in the cell, or 1.7 a nm²", "abbreviations": {"MeCp": "methylcyclopentadienyl, C6H7"}, "face": "Rh(211)", "about": "Part of a network of reactions for the thermal atomic layer deposition of Rh on itself. The slab was cut from the crystal at rev-vdW-DF2's lattice (a = 3.811 Å), and is 8.4 Å thick, with its lowest 50% of atoms held. It has (111) terraces three atoms wide, between (100) steps. In rev-vdW-DF2's tests of this slab with Cl, CO and an adatom, a finer k-mesh than the energies' moved an energy of adsorption by up to 0.02 eV (1.3%), a wider cell (where the site was the same) by 0.006 eV (0.4%), and more held layers by 0.03 eV (1.7%), where the percentages are of those energies' mean size. The clean slab has no moment in rev-vdW-DF2, but r²SCAN+rVV10 has a magnetic state that is 2 meV an atom lower, which isn't used.", "method": "Plane-wave PAW DFT in our DFT code. rev-vdW-DF2 made the structures and vibrations, from starts that learned potentials proposed, and r²SCAN+rVV10, optB88-vdW and RPBE are single points on those structures. optB88-vdW is close kin to rev-vdW-DF2, so their agreement shows little. RPBE has no dispersion, so it binds large fragments too weakly, to the slab and to each other. A star marks what is adsorbed. Energies are electronic, with no zero-point energy unless they say so. PET-MAD ran with D3 dispersion. The slab is Rh120, with its lowest 60 atoms held, in a cell of 1.78 nm² by 25 Å, with a dipole correction. Its k-mesh is 2×2 shifted for structures and 2×2 shifted for energies, which are extrapolated from a Gaussian smearing of 0.2 eV. Each energy had a search for lower electronic states. rev-vdW-DF2's also tested for a magnet, and the other methods have spin only where it found one. In a bond or a structure the slab's atoms are marked (s) and the layer's (l), and z is from the slab's highest atom under the layer alone. Atoms count as bonded within 1.22 times the sum of their covalent radii plus 0.1 Å, and hollows of different stacking aren't told apart. Wavenumbers are with the slab held still, so by the reduced mass the stretch of a bond to one of its atoms is too low, by up to about half where that atom is much the lighter. The layer is held still too, so the stretch of a heavy atom's bond to one of its light atoms can be several times too low. The layer's copies are spectators, and whatever the equation names is added to them. Every structure has that same count, which stay whole on the slab but are arranged anew, and its energy is taken against the layer alone, as its own search arranged it, which needn't be the lowest way. What is added can squeeze the spectators into the rest of a small cell, which can cost more than on a wide face at this coverage. Only a metal atom that is added, bare or in a complex, may bond to spectators, and not if one of its ligands is their like. Any other bond to one counts as another species, and so as another step. Whether such a layer would form, or last at a process's temperature, isn't tested here. Each reactant and product is at its lowest found, in a cell of its own with the whole layer.", "the_layer_alone_in_rev-vdW-DF2": {"copies_by_their_bonds": {"C to 1 Rh (×5)": 3}}, "search": "The learned potential PET-MAD began 18 scans and 40 guesses with the bonds half made, tried tops in 64 further arrangements of the spectators, and refined the lowest. DFT tried 3 of its lowest paths, and a lower one may exist. Moves between sites, of the spectators too, are taken to be faster than the step.", "known_errors": ["Against 15 barriers of small molecules on Ru, Rh, Ir and NiAl, derived from measurements (three are those of functionals that match molecular beams, one of them RPBE), the mean absolute error was 0.41 eV (46% of the mean size) in rev-vdW-DF2, 0.50 (55%) in r²SCAN+rVV10, 0.35 (39%) in optB88-vdW and 0.16 (18%) in RPBE. On average rev-vdW-DF2 put the 7 from the gas 0.56 eV (77%) too low, the 5 splittings on the surface 0.29 eV (31%) too low and the 3 recombinations 0.28 eV (22%) too high. In rev-vdW-DF2, 29 differences between them of over 0.2 eV (0.87 on average) were 58% off, and 86% had the right sign. So rev-vdW-DF2 missed our pass mark (0.2 eV and 25%, with differences under 50% off and 85% right in sign). RPBE met it. Trends between faces are barely tested. No measured case had a halogen, a precursor or a large ligand, or was on Mo or a silicide.", "That check is of clean faces. Among spectators only two values were checked, water's binding among O on Ru and CO's barrier to burning among O on Rh (with 0.44 of a layer, against the measured 0.5), and the mean absolute error was 0.18 eV (20% of the mean size) in rev-vdW-DF2, 0.33 (37%) in r²SCAN+rVV10, 0.18 (21%) in optB88-vdW and 0.27 (30%) in RPBE. These are too few for a pass.", "A lower arrangement may exist. A fragment that is no step's reactant has seldom had such a start.", "Of 161 random states and tops on covered faces, a search twice as long from another seed found one lower by over 0.1 eV for 29 (18%), by 1.12 eV at most, and only a higher one for 25. It found one for 1 of the 2 that had none.", "In 14 random cases with no spin in the narrower cells, VASP's r²SCAN+rVV10 gave the saddles' heights over their two ends within 0.008 eV of this program's on average (1.0% of their mean size), and 0.04 eV at worst."], "outcome": "The top is a saddle that was converged on DFT's forces, with a negative curvature along its mode. DFT relaxations from its two sides gave the structures before and after it. Those could stop at 0.05 eV/Å, so either may be a shelf and no true minimum.", "top_above_the_reactants_eV": {"covered": {"rev-vdW-DF2": 0.67, "r²SCAN+rVV10": 0.7, "optB88-vdW": 0.71, "RPBE": 0.81, "range": "0.14 eV, 19% of their mean size (0.04 eV without RPBE)"}, "clean": {"rev-vdW-DF2": 0.73, "r²SCAN+rVV10": 0.77, "optB88-vdW": 0.77, "RPBE": 0.85}}, "top_above_the_free_molecule_eV": {"covered": {"rev-vdW-DF2": -0.85, "r²SCAN+rVV10": -0.97, "optB88-vdW": -0.79, "RPBE": 0.06, "range": "1.03 eV, 154% of their mean size (0.18 eV without RPBE)", "signs": "differ, but only by RPBE's"}, "clean": {"rev-vdW-DF2": -1.06, "r²SCAN+rVV10": -1.2, "optB88-vdW": -0.98, "RPBE": -0.08}}, "top_above_the_products_eV": {"covered": {"rev-vdW-DF2": 1.11, "r²SCAN+rVV10": 1.2, "optB88-vdW": 1.16, "RPBE": 1.24, "range": "0.13 eV, 11% of their mean size (0.09 eV without RPBE)"}, "clean": {"rev-vdW-DF2": 1.1, "r²SCAN+rVV10": 1.23, "optB88-vdW": 1.11, "RPBE": 1.07}}, "reaction_energy_eV": {"covered": {"rev-vdW-DF2": -0.44, "r²SCAN+rVV10": -0.5, "optB88-vdW": -0.45, "RPBE": -0.43, "range": "0.07 eV, 15% of their mean size (0.06 eV without RPBE)", "signs": "agree"}, "clean": {"rev-vdW-DF2": -0.37, "r²SCAN+rVV10": -0.46, "optB88-vdW": -0.33, "RPBE": -0.22}}, "rise_of_the_top_from_the_clean_face_eV": {"rev-vdW-DF2": 0.2, "r²SCAN+rVV10": 0.23, "optB88-vdW": 0.19, "RPBE": 0.14, "range": "0.09 eV, 47% of their mean size (0.04 eV without RPBE)", "signs": "agree"}, "rates": {"about": "By transition-state theory, at kT/h over the highest in free energy of the top and the two sides, with no tunnelling, diffusion or count of equivalent paths. Where two fragments meet, a constant is per site, and is to be multiplied by both coverages. The adsorbate's atoms vibrate harmonically on a rigid slab, with imaginary modes and those under 50 cm⁻¹ raised to that, which understates the entropy of what is loosely bound. They leave out the layer's own vibrations and the entropy of its arrangements.", "°C": [200, 300, 400], "forward": {"rev-vdW-DF2_zero_point_change_to_the_top_eV": -0.25, "rev-vdW-DF2_prefactor_over_the_top_at_300_°C_per_s": "6.1e+12", "log10_rate_constant_per_s": {"rev-vdW-DF2": [8.2, 9.1, 9.7], "r²SCAN+rVV10": [7.8, 8.8, 9.5], "optB88-vdW": [7.7, 8.7, 9.4], "RPBE": [6.7, 7.8, 8.7], "range": [1.5, 1.3, 1.0], "range_without_RPBE": [0.5, 0.4, 0.3]}}, "backward": {"rev-vdW-DF2_zero_point_change_to_the_top_eV": -0.07, "rev-vdW-DF2_prefactor_over_the_top_at_300_°C_per_s": "4.9e+12", "log10_rate_constant_per_s": {"rev-vdW-DF2": [1.6, 3.6, 5.0], "r²SCAN+rVV10": [0.5, 2.7, 4.2], "optB88-vdW": [1.0, 3.1, 4.5], "RPBE": [0.2, 2.4, 4.0], "range": [1.4, 1.2, 1.0], "range_without_RPBE": [1.1, 0.9, 0.8]}}, "from_the_gas": {"about": "Of an ideal gas that is trapped at every collision, and then either leaves or takes this step, on 15 sites a nm². It assumes a free way to where the path begins, which may be a ready hole in the layer, so the real chance may be orders of magnitude lower.", "collisions_per_site_and_s_at_10_Pa": [14000.0, 13000.0, 12000.0], "log10_chance_per_collision_if_the_way_in_is_free": {"rev-vdW-DF2": [0.0, 0.0, 0.0], "r²SCAN+rVV10": [0.0, 0.0, 0.0], "optB88-vdW": [0.0, 0.0, 0.0], "RPBE": [-3.0, -3.0, -3.1], "range": [3.0, 3.0, 3.1], "range_without_RPBE": [0.0, 0.0, 0.0]}}}, "in_rev-vdW-DF2": {"apart": {"N2H4*": "N to 1 Rh (×2)", "H*": "H to 2 Rh", "NH2NH*": "N to 2 Rh"}, "along_the_path": {"before": {"eV_against_the_top_on_the_structures_mesh": -0.67, "parting_N4–H6_Å": 1.04, "bonded": "N to 1 Rh (×2)"}, "top": {"eV_against_the_top_on_the_structures_mesh": 0.0, "parting_N4–H6_Å": 1.58, "bonded": "N to 1 Rh (×2); H to 1 Rh"}, "after": {"eV_against_the_top_on_the_structures_mesh": -0.74, "parting_N4–H6_Å": 3.62, "bonded": "N to 1 Rh (×2); H to 3 Rh"}}, "at_the_top": {"bonds_to_the_slab_Å": {"N1–Rh(s)": [2.13], "N4–Rh(s)": [2.04], "H6–Rh(s)": [1.74]}, "own_bonds_Å": {"N1–H2": 1.03, "N1–H3": 1.03, "N1–N4": 1.44, "N4–H5": 1.03}, "bader_charge_e": -0.06, "bader_charges_e": {"N1": -0.67, "H2": 0.38, "H3": 0.39, "N4": -0.63, "H5": 0.35, "H6": 0.12}, "work_function_eV": {"the_layer_alone": 4.05, "with_it": 3.69}, "wavenumbers_cm-1": "920i 103 176 190 357 388 470 526 705 875 994 1027 1170 1278 1528 3243 3324 3372", "to_the_nearest_spectators_Å": ["H3–H(l) 2.11", "H5–H(l) 3.02", "H5–H(l) 3.52"], "structure_Å": "N1 0.00 0.00 1.58; H2 -0.37 -0.31 2.49; H3 0.99 -0.26 1.48; N4 -0.17 1.41 1.37; H5 -0.11 1.94 2.24; H6 0.84 1.80 0.23; Rh(s) -1.06 -0.91 -0.02; Rh(s) -1.62 1.72 -0.03; Rh(s) 0.55 2.19 -1.44; H(l) 2.67 -1.46 1.90; H(l) -1.37 4.67 2.61; H(l) 0.95 5.24 1.61"}}, "notes": ["Some of the clean face's values are from a cell of another width."], "doubts": ["The barrier to getting through the layer from the gas has no estimate here, and may be what limits this step."], "run_times": ["a search for a fragment's layers with the learned potential PET-MAD (250 atoms): 10,582 s on 16 vCPUs (AMD EPYC).", "anneals by molecular dynamics, and relaxations with a learned potential, and not DFT (159 atoms): 96 s on one shared H100.", "relaxations with a learned potential, and not DFT (159 atoms): 2 s on one shared H100.", "rev-vdW-DF2 relaxation of a slab in our DFT code, 4 runs (159 atoms): 344 to 1,196 s each on 16 vCPUs (AMD EPYC).", "rev-vdW-DF2 single point on a slab in our DFT code, with a search for lower electronic states, 4 runs (159 to 165 atoms): 113 to 1,054 s each on 16 vCPUs (AMD EPYC, Intel Xeon).", "a search for a fragment's poses with the learned potential PET-MAD (126 atoms): 381 s on 16 vCPUs (AMD EPYC).", "a search for a step's saddles with the learned potential PET-MAD, 2 runs (126 to 165 atoms): 1,295 to 1,580 s each on 16 vCPUs (AMD EPYC, Intel Xeon).", "a search for a fragment's poses among spectators with the learned potential PET-MAD (165 atoms): 821 s on 16 vCPUs (AMD EPYC).", "rev-vdW-DF2 search for a saddle and its ends in our DFT code, with the learned potential PET-MAD choosing the steps (165 atoms): 4,873 s on 16 vCPUs (Intel Xeon).", "r²SCAN+rVV10 single point on a slab in our DFT code, with a search for lower electronic states, 2 runs (159 to 165 atoms): 329 to 660 s each on 16 vCPUs (AMD EPYC, Intel Xeon).", "optB88-vdW single point on a slab in our DFT code, with a search for lower electronic states, 2 runs (159 to 165 atoms): 123 to 213 s each on 16 vCPUs (AMD EPYC, Intel Xeon).", "RPBE single point on a slab in our DFT code, with a search for lower electronic states, 2 runs (159 to 165 atoms): 82 to 156 s each on 16 vCPUs (AMD EPYC, Intel Xeon).", "rev-vdW-DF2 force constants of an adsorbate by finite differences in our DFT code (165 atoms): 2,092 s on 16 vCPUs (Intel Xeon)."]}